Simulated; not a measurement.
{"step": "Ga–O + H₂ → Ga–H + H–O", "site": "one of the stack's own Ga–O bonds", "place": "0.1 Å into the amorphous Al₂O₃ from interface 1, the Ga face, (0001), of Al₀.₂₅Ga₀.₇₅N under Al₂O₃", "stack": "Al₂O₃ on Al₀.₂₅Ga₀.₇₅N(0001)", "series": ["the step X–Y + H₂ → X–H + H–Y (X and Y are the bond's own atoms), at the bonds of one interface in a stack of Al₂O₃ on Al₀.₂₅Ga₀.₇₅N(0001), at interface 1, the Ga face, (0001), of Al₀.₂₅Ga₀.₇₅N under Al₂O₃"], "model": "The clean cell has 285 atoms and is 11.5 × 11.5 Å in the plane. It repeats 13 Å of Al₀.₂₅Ga₀.₇₅N and 11 Å of amorphous Al₂O₃, with no vacuum. The cell is a periodic stack of 13 Å of Al₀.₂₅Ga₀.₇₅N(0001), at GaN's r²SCAN lattice in the plane, and 11 Å of amorphous Al₂O₃, of about 3.2 g/cm³. The alloy's Al atoms lie at random, while its band edges are those of an ordered crystal. The channel's two faces have 12 N–Al, 10 Ga–O, 4 Al–O, 3 N–H and 1 Ga–H bonds. The film has just enough oxygen to close every shell. The learned potentials NEP89 and PET-MAD melted the film and cooled it over about 110 ps, with restraints that kept the faces' chosen bonds, the layers and a small dipole, and hindered its crystallising. It was chosen from several such quenches for a clean gap and a weak field in the channel, in r²SCAN, as Al₂O₃ on GaN(0001), whose elements were then changed. r²SCAN made and undid 24 defects in it, to let it settle, and relaxed its atoms and its period. A real interface has many local structures, and this is only one model. The disorder of so small a cell leaves a built-in field of about 0.6 V/nm in the film, in HSE06, which shifts its levels with depth. The Al₂O₃ has partly ordered, following the crystal, with its O in five planes, so it is no true glass, though its band edges are taken as the glass's.", "method": "Plane-wave PAW DFT in our DFT code, with waves that fade out about a cutoff of 510 eV and end at 561, the one k-point (¼, ¼, ¼) and 0.01 eV of Gaussian smearing. A model of springs sketched routes for this step, with its possible partners and the sides from which they meet. PET-MAD and another learned potential followed those, and proposed 2 routes. The meta-GGA r²SCAN took a single point at each one's top, and relaxed the ends of each, with all atoms free in a fixed lattice. It ran a climbing-image nudged elastic band of five inner images on 1 of them. The screened hybrid HSE06 then relaxed that route's ends and band again. The values in the double range-separated hybrid HISS are single points on HSE06's structures. The values in r²SCAN+rVV10 and the GGA RPBE are single points on r²SCAN's structures. The periodic images of each stage's fitted dipole are removed by this study's own model of layered dielectrics. Every functional's start, top and end were solved with a search for lower electronic states. This is one step at one site of one model, and another mechanism can be lower. The energies have no vibrations, tunnelling or temperature.", "known_errors": "Against 10 measured activation energies of H₂'s reaction with dangling bonds and of the H's loss, with zero-point terms, HSE06 was 0.35 eV off on average (16% of their size). That missed our marks, but beat predicting no change between like cases. The others' mean misses were: HISS 0.36 eV (17%), r²SCAN 0.39 eV (18%). At the Si and Ge of a channel, its barriers counted from H₂ in the gas were on average 0.33 eV too low (21%), and its energies to free an H atom 0.48 eV too high (18%). Some of the measured barriers count from H₂ dissolved in the oxide, which could move that first error by 0.1 eV (6%) either way. Those are all in Si, SiGe, SiC or SiO₂, and no other material's, passivant's or step's energy was checked. In 162 cases drawn at random, a wider search from another seed found a top over 0.1 eV lower in r²SCAN for 11, by up to 1.05 eV (65% of its barrier). In 124 cases, VASP's r²SCAN barrier on the same structures differed by 0.01 eV on average (0.9%).", "conventions": "The reaction energy is the end's less the start's. Each is this route's own local minimum, with the reactants or the products side by side, and their lowest form can lie well under it. Atoms keep their numbers in the clean stack, but for added ones and the site's own H, which follow those, and z runs across the layers. Each near atom is given in one periodic image, so a bond may cross the cell's edge. An IAO charge is an atom's charge in our DFT code's intrinsic atomic orbitals.", "bonds_in_HSE06": {"broken": ["Ga137–O152", "Al230–H286", "H286–H287"], "formed": ["Ga137–H286", "O152–H287"]}, "barrier_eV": {"HSE06": 0.87, "HISS": 0.83, "r²SCAN": 1.01, "r²SCAN+rVV10": 1.02, "RPBE": 1.15}, "reverse_barrier_eV": {"HSE06": 0.47, "HISS": 0.47, "r²SCAN": 0.46, "r²SCAN+rVV10": 0.47, "RPBE": 0.5}, "reaction_energy_eV": {"HSE06": 0.4, "HISS": 0.36, "r²SCAN": 0.55, "r²SCAN+rVV10": 0.55, "RPBE": 0.64}, "eV over the neutral site alone and H₂ in the gas": {"start": {"HSE06": 1.79, "HISS": 1.78, "r²SCAN": 1.75, "r²SCAN+rVV10": 1.64, "RPBE": 2.17}, "top": {"HSE06": 2.67, "HISS": 2.61, "r²SCAN": 2.76, "r²SCAN+rVV10": 2.67, "RPBE": 3.32}, "end": {"HSE06": 2.2, "HISS": 2.14, "r²SCAN": 2.3, "r²SCAN+rVV10": 2.2, "RPBE": 2.82}}, "agreement_of_the_functionals": {"spread_of_the_barrier": "0.32 eV, or 37% of HSE06's barrier", "all_give_the_reaction_energy_one_sign": true}, "paths": {"HSE06": {"distance_along_it_angstrom": [0.0, 0.85, 1.68, 2.71, 3.71, 4.41, 5.34], "uncorrected_energy_eV": [0.0, 0.56, 0.65, 0.87, 0.52, 0.43, 0.4], "lengths_angstrom": {"Ga137–O152": [1.99, 2.33, 2.73, 3.02, 2.82, 2.58, 2.85], "Ga137–H286": [2.35, 2.09, 1.69, 1.6, 1.62, 1.68, 1.66], "O152–H287": [1.74, 1.12, 1.01, 0.96, 0.96, 0.96, 0.97], "Al230–H286": [1.92, 2.04, 2.41, 2.61, 2.41, 2.26, 2.45], "H286–H287": [0.75, 1.04, 1.2, 1.44, 2.41, 2.96, 3.07]}}, "r²SCAN": {"distance_along_it_angstrom": [0.0, 0.69, 1.32, 2.01, 2.77, 3.71, 4.54], "uncorrected_energy_eV": [0.0, 0.35, 0.71, 0.81, 1.01, 0.66, 0.55], "lengths_angstrom": {"Ga137–O152": [1.99, 2.24, 2.53, 2.83, 3.0, 2.81, 2.54], "Ga137–H286": [2.36, 2.18, 1.81, 1.65, 1.6, 1.6, 1.69], "O152–H287": [1.73, 1.39, 1.05, 1.01, 0.97, 0.97, 0.97], "Al230–H286": [1.91, 1.98, 2.27, 2.48, 2.59, 2.41, 2.23], "H286–H287": [0.75, 0.82, 1.15, 1.18, 1.46, 2.36, 2.98]}}}, "hydrogen's_vibrations_in_r²SCAN": {"moving_atoms_with_all_others_held": ["H286", "H287"], "harmonic_modes_per_cm": {"start": [412, 569, 651, 1090, 1157, 4162], "top": ["541i", 711, 1086, 1127, 1768, 3477], "end": [474, 770, 952, 1181, 1378, 3624], "H₂ in the gas": [4437]}, "zero_point_energy_to_add_eV": {"barrier": {"H": 0.008, "D": 0.006}, "top_over_H₂_in_the_gas": {"H": 0.23, "D": 0.16}, "reverse_barrier": {"H": -0.013, "D": -0.009}, "reaction_energy": {"H": 0.021, "D": 0.015}}}, "rates": {"about": "Estimates as (kT/h) exp(−barrier/kT), with any zero-point term above, and with no entropy or tunnelling. They are for atoms that already lie as at that end, so the supply of a reactant isn't in them. A barrier under 0.15 eV has none, nor has a path with no top between its ends, or an end that is held or that lies over a dip. The isotope ratio is from the harmonic partition functions of the modes above. An error of 0.1 eV is a factor of 18 at 125 °C, and of 6 at 400 °C.", "forward at 125 °C": {"log10_per_second": {"HSE06": 1.8, "HISS": 2.3, "r²SCAN": 0.0, "r²SCAN+rVV10": -0.1, "RPBE": -1.7}, "spread_in_decades": 4.0, "rate_over_that_with_D_for_every_moving_H": 1.3}, "forward at 400 °C": {"log10_per_second": {"HSE06": 6.6, "HISS": 6.9, "r²SCAN": 5.5, "r²SCAN+rVV10": 5.5, "RPBE": 4.5}, "spread_in_decades": 2.4, "rate_over_that_with_D_for_every_moving_H": 1.4}, "reverse at 125 °C": {"log10_per_second": {"HSE06": 7.1, "HISS": 7.1, "r²SCAN": 7.3, "r²SCAN+rVV10": 7.1, "RPBE": 6.8}, "spread_in_decades": 0.5, "rate_over_that_with_D_for_every_moving_H": 1.3}, "reverse at 400 °C": {"log10_per_second": {"HSE06": 9.7, "HISS": 9.7, "r²SCAN": 9.8, "r²SCAN+rVV10": 9.7, "RPBE": 9.5}, "spread_in_decades": 0.3, "rate_over_that_with_D_for_every_moving_H": 1.4}}, "electrons_in_HSE06": {"gap of Al₀.₂₅Ga₀.₇₅N, eV": 3.71, "start": {"iao_charges": {"H286": -0.01, "H287": 0.12, "Ga137": 0.9, "O152": -0.84}}, "top": {"iao_charges": {"H286": -0.18, "H287": 0.34, "Ga137": 0.67, "O152": -0.76}, "localised orbitals over the valence edge of Al₀.₂₅Ga₀.₇₅N": [{"eV": -0.27, "spin": "both", "filling": 1.0, "largest_shares": {"H286": 0.16, "N122": 0.11, "N121": 0.07, "O152": 0.05}}]}, "end": {"iao_charges": {"H286": -0.2, "H287": 0.38, "Ga137": 0.77, "O152": -0.76}}}, "ends_in_HSE06": {"start": [{"atom": "H286", "bonds_angstrom": {"H287": 0.752, "Al230": 1.92}, "bond_angles_degrees": [87.4]}, {"atom": "H287", "bonds_angstrom": {"H286": 0.752}}, {"atom": "Ga137", "bonds_angstrom": {"N123": 1.938, "N122": 1.958, "N121": 1.961, "O152": 1.991}, "bond_angles_degrees": [99.3, 106.2, 107.2, 110.4, 116.3, 117.6]}, {"atom": "O152", "bonds_angstrom": {"Al213": 1.774, "Al196": 1.887, "Ga137": 1.991}, "bond_angles_degrees": [116.3, 121.5, 122.1]}], "end": [{"atom": "H286", "bonds_angstrom": {"Ga137": 1.66}}, {"atom": "H287", "bonds_angstrom": {"O152": 0.968}}, {"atom": "Ga137", "bonds_angstrom": {"H286": 1.66, "N122": 1.938, "N121": 1.954, "N123": 1.988}, "bond_angles_degrees": [92.9, 100.4, 109.5, 110.9, 113.4, 128.6]}, {"atom": "O152", "bonds_angstrom": {"H287": 0.968, "Al213": 1.779, "Al196": 1.926}, "bond_angles_degrees": [92.1, 103.9, 148.0]}]}, "near_atoms_in_HSE06_angstrom": {"start": {"H287": [-0.68, -1.73, 0.16], "O152": [-0.05, -0.11, 0.28], "H286": [-0.42, -2.33, -0.2], "Ga137": [0.07, -0.55, -1.65], "Al213": [1.32, -0.61, 1.3], "Al196": [-1.52, 0.85, 0.98], "O153": [-0.91, 2.27, -0.01], "N123": [0.64, 1.18, -2.33], "O155": [2.73, -0.81, 0.16], "Ga138": [-0.79, 2.39, -1.83], "O163": [-3.07, 0.16, 0.17], "N121": [-1.71, -1.16, -2.2], "O181": [-1.18, 0.5, 2.7], "O156": [2.73, 1.91, 0.04], "O238": [2.17, 0.74, 2.16], "O212": [1.07, -2.12, 2.24], "N122": [1.34, -1.94, -2.19], "O225": [-1.58, -2.08, 2.33], "Al230": [-0.45, -3.25, 1.49], "O158": [1.06, -3.68, 0.22], "O206": [0.39, 3.31, 1.97], "Al214": [1.97, 3.15, 1.11], "O151": [-1.9, -3.73, 0.3], "Ga136": [-2.1, -3.06, -1.51], "Al276": [-1.18, 3.58, 1.11], "Al143": [1.0, -3.73, -1.59], "N125": [-0.72, -4.26, -2.19]}, "top, those over 0.1 Å from the start": {"H287": [0.0, 0.0, 0.0], "O152": [0.0, 0.28, 0.92], "H286": [0.0, -1.39, -0.4], "Ga137": [0.08, -0.81, -1.89], "Al213": [1.43, -0.63, 1.42], "Al196": [-1.7, 1.02, 1.15], "O153": [-1.08, 2.31, -0.03], "N123": [0.61, 1.07, -2.3], "N121": [-1.78, -1.19, -2.31], "O181": [-1.46, 0.55, 2.83], "O238": [2.34, 0.69, 2.24], "N122": [1.45, -2.06, -2.37], "O225": [-1.53, -2.03, 2.41], "Al230": [-0.41, -3.15, 1.48], "O158": [1.04, -3.58, 0.19], "O151": [-1.82, -3.53, 0.29]}, "end, those over 0.1 Å from the start": {"H287": [0.39, 1.3, 1.32], "O152": [0.07, 0.49, 0.89], "H286": [0.1, -1.38, -0.14], "Ga137": [0.1, -0.75, -1.68], "Al213": [1.35, -0.7, 1.23], "Al196": [-1.77, 1.01, 1.09], "O153": [-1.17, 2.35, -0.05], "N123": [0.61, 1.08, -2.27], "O181": [-1.52, 0.53, 2.78], "O238": [2.31, 0.58, 2.19], "O212": [1.14, -2.19, 2.22], "N122": [1.41, -2.02, -2.31], "O225": [-1.51, -2.04, 2.4], "Al230": [-0.4, -3.16, 1.46], "Al214": [2.02, 3.24, 1.07], "O151": [-1.82, -3.53, 0.29]}}, "other_routes_in_r²SCAN": ["Its end relaxed to the start's bonds, or most of the way."], "run_times": ["r²SCAN relaxation in our DFT code (285 atoms): 55 s on 16 vCPUs (AMD EPYC).", "r²SCAN single point with a search for lower states in our DFT code, 4 runs (285 to 287 atoms): 111 to 357 s each on 16 vCPUs (AMD EPYC, Intel Xeon).", "sketches of the reaction's routes from a model of springs: 6 s on 2 vCPUs (AMD EPYC).", "searches for saddles and their ends with a learned potential, and not DFT (287 atoms): 15 s on one shared H100.", "r²SCAN single point in our DFT code, 2 runs (287 atoms): 76 to 80 s each on 16 vCPUs (AMD EPYC, Intel Xeon).", "r²SCAN relaxation of a reaction's end in our DFT code, 4 runs (287 atoms): 168 to 439 s each on 16 vCPUs (AMD EPYC, Intel Xeon).", "search of the reaction's routes with the learned potential PET-MAD (287 atoms): 1,480 s on 16 vCPUs (AMD EPYC).", "r²SCAN elastic band in our DFT code (287 atoms): 1,060 s on 16 vCPUs (AMD EPYC).", "HSE06 relaxation in our DFT code (285 atoms): 322 s on 16 vCPUs (AMD EPYC).", "HSE06 single point with a search for lower states in our DFT code (285 atoms): 36 s on one H200.", "HSE06 relaxation of a reaction's end in our DFT code, 2 runs (287 atoms): 474 to 2,793 s each on 16 vCPUs (Intel Xeon).", "HSE06 elastic band in our DFT code (287 atoms): 3,355 s on 32 vCPUs (Intel Xeon).", "HSE06 single point with a search for lower states in our DFT code, 3 runs (287 atoms): 36 to 44 s each on one H100.", "HISS single point with a search for lower states in our DFT code, 3 runs (287 atoms): 50 to 52 s each on one H100.", "HISS single point with a search for lower states in our DFT code (285 atoms): 59 s on one H200.", "RPBE single point with a search for lower states in our DFT code, 4 runs (285 to 287 atoms): 113 to 132 s each on 16 vCPUs (AMD EPYC).", "r²SCAN+rVV10 single point with a search for lower states in our DFT code, 4 runs (285 to 287 atoms): 122 to 498 s each on 16 vCPUs (AMD EPYC, Intel Xeon).", "r²SCAN displacements of hydrogen in our DFT code, 3 runs (287 atoms): 336 to 498 s each on 16 vCPUs (AMD EPYC, Intel Xeon)."]}